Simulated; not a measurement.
{"formula": "Al2Si2O7", "space_group": "C2/m", "property": "point defect", "of": {"defect": "Ti on Al's site"}, "method": {"name": "HSE06 supercell at one k-point, with the atoms held where r²SCAN left them after a search in PBEsol, and corrected for its size", "program": "VASP 6.6.1, with our DFT code for the band gap and the permittivities, and pydefect 0.10.1 for the correction"}, "notes": ["Charges from +1 to −3 were calculated, in a supercell of 88 atoms whose images lie 9.7 Å apart. There, at one mean-value k-point, away from Γ, VASP relaxed 23 defect structures with PBEsol, and then, with r²SCAN, the best at each charge that the defect held. A relaxation stops, often at its first step in the second functional, once it is predicted to gain under 4 meV more in the first or 8 meV in the second, and that gain is counted. One that runs out of steps may have up to 50 meV left. The size correction (after Kumagai and Oba) uses a static permittivity of 7.7 to 18.7 by axis.", "VASP then ran HSE06 on five of the defect's structures and on the perfect cell, with the atoms held. Those are the states that were stable in r²SCAN or might become so, with any other spin that lay lowest in PBEsol but that neither of the two could hold, and the hybrid hasn't tested any other charge. The valence-band top is the perfect cell's highest level, moved by r²SCAN's step from its k-point to the true top, and the gap of 7.3 eV is HSE06's by our DFT code.", "Each charge's spin was chosen at a k-point that splits degenerate levels, and in PBEsol unless another came close there, so a higher one may be the true one. Only the nearest neighbours are listed, so longer bonds may be left out.", "The remaining notes are on the crystal's structure and ground state.", "The gap in r²SCAN is typically 20 to 30% too narrow, by our tests."], "caution": "Some of these results are doubtful; see the notes after them.", "values": {"host_band_gap_eV": 7.29, "stable_charges": [1, 0, -1, -3], "transition_levels": [{"charges": "+1/0", "above_valence_band_eV": 2.85, "below_conduction_band_eV": 4.44}, {"charges": "0/-1", "above_valence_band_eV": 5.61, "below_conduction_band_eV": 1.68}, {"charges": "-1/-3", "above_valence_band_eV": 6.82, "below_conduction_band_eV": 0.47}]}, "structure": {"cell": {"a": 6.014, "b": 7.963, "c": 4.63, "beta": 104.07}, "sites": [["Al", "4g", 0, 0.3137, 0], ["Si", "4i", 0.233, 0, 0.4004], ["O", "2c", 0, 0, 0.5], ["O", "4i", 0.413, 0, 0.7333], ["O", "8j", 0.2307, 0.1702, 0.2038]], "relaxed_in": "r²SCAN", "starting_structure": "a calculated one from the Open Quantum Materials Database"}, "ground_state": {"method": "r²SCAN", "program": "our DFT code", "energy_above_hull_meV_per_atom": 81, "magnetic_order": "none"}, "notes_on_the_results": {"notes": ["The perfect crystal gains by a distortion that a defect or a carrier set off in another calculation, so it is probably unstable at 0 K, and these numbers are for the undistorted form.", "As the Fermi level rises through the gap, the defect's charge goes from +1 to 0, then −1, then −3. (+1/0) lies 2.85 eV above the valence-band top and 4.44 eV below the conduction-band bottom. (0/−1) lies 5.61 eV above the valence-band top and 1.68 eV below the conduction-band bottom. (−1/−3) lies 6.82 eV above the valence-band top and 0.47 eV below the conduction-band bottom. It takes more than one electron at once (negative U), and there the charge −2 lies 0.59 eV higher.", "Counting from the valence-band top, the study from r²SCAN's energies, in the same gap, has (+1/0) at 3.18 eV; (0/−1) at 5.74 eV; (−1/−3) at 6.79 eV.", "At a charge of +1, it has 6 O at 1.89 to 2.08 Å, where Al had 6 O at 1.87 to 2.07 Å. At a charge of 0, with one unpaired electron and 97% of the atoms' spin on one Ti, it has 7 O at 2.02 to 2.41 Å, where Al had 6 O at 1.87 to 2.07 Å, and 5 O atoms have moved 0.6 to 0.8 Å off their sites. At a charge of −1, with two unpaired electrons and 98% of the atoms' spin on one Ti, it has 7 O at 2.09 to 2.52 Å, where Al had 6 O at 1.87 to 2.07 Å, and lies 0.3 Å off the site, and 5 O atoms have moved 0.6 to 0.8 Å off their sites. At a charge of −3, with two unpaired electrons and 94% of the atoms' spin on one Ti, it has 6 O at 2.07 to 2.35 Å and 1 Si at 2.39 Å, where Al had 6 O at 1.87 to 2.07 Å, and lies 0.3 Å off the site, and one Si atom has moved 0.9 Å towards the defect's site.", "At a charge of −2 at least one starting structure didn't settle, or rearranged the whole cell, and is left out. Where Ti has a partly filled d or f shell, its levels are less sure, since its structures and spins come from semilocal functionals, and a hybrid too can misplace such a shell.", "HSE06 often makes so wide a gap too narrow, by a few tenths of an eV or, in the widest, by over 2 eV, so levels may lie further from one edge or both than is given, and one just inside the true gap may be missed.", "The remaining notes are on the crystal's structure and ground state.", "Another structure of this formula, one from the Materials Project in space group C2/c, lies 73 meV per atom below the crystal."], "on_the_method": {"known_error": "Twenty donors' levels were 0.13 eV from measured ones on average, but the eight deeper than 0.1 eV were 0.3 off and the worst 1.2."}}, "run_times": {"this_property": ["Our DFT code, r²SCAN single point (11 atoms, 80 k-points): 5 s on 4 vCPUs (AMD EPYC).", "Our DFT code, HSE06 single point with band energies (11 atoms, 48 k-points, bands at 1 k-point): 17 s on 16 vCPUs (AMD EPYC).", "Our DFT code, r²SCAN single point with band energies (11 atoms, 192 k-points, bands at 4 k-points): 8 s on 4 vCPUs (AMD EPYC).", "Our DFT code, r²SCAN DFPT Γ-point phonons, permittivity and Born charges with their ground state (11 atoms, 80 k-points, further k-points of its own for the field's response): 12 s on 16 vCPUs (AMD EPYC).", "pydefect, finite-size charge corrections, 28 runs: 2 to 4 s each on 4 vCPUs, summing to 68 s.", "Its runs, timed or not, include those on the perfect crystal, and the semilocal search for the defect's structures."]}}